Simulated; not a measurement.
{"formula": "LaSn", "space_group": "Cmmm", "property": "orbital make-up of the electronic states", "method": {"name": "r²SCAN, with Löwdin's projections of the states", "program": "our DFT code", "known_error": "In our tests on 61 crystals, our DFT code and VASP agreed within 0.05 eV on a centre and 1 point on a share nine times in ten, but another choice of orbitals often changes a share by 10 to 60% of itself, and typically moves a centre by 0.1 eV, or by 0.3 for an early metal's d and 0.7 for a metal's p."}, "notes": ["Our DFT code projects the states on free atoms' orbitals, made orthogonal by Löwdin's method, and our own script averages over energy, so counts and shares are approximate.", "A shell's centre is the mean energy of the middle 80% of its filled states, over all its element's atoms, and its marks are the means around their 10% and 90% points. Its count includes its share of the bonds, so a formally empty shell has one too.", "Energies are from the Fermi level, and states are counted down to −12 eV, or −17 for La 5d, Sn 5s and Sn 5p. A shell may have gaps between its marks, so its centre is a mean and needn't be a level. Weight in a distant band can pull a mark far out, and the centre too.", "Densities of states are of both spins, and are converged to about 5%, except beside narrow peaks and in dips. Those at the Fermi level are averaged over about 0.1 eV, so beside a steep edge they take in its tail.", "The rest of the states lies in shells that aren't named, such as most elements' outer s, or in no orbital, as between the atoms. Most metals' empty p shells aren't projected on, so their neighbours' counts and shares take in part of that weight.", "The d shell of La is wide enough to take in part of the neighbours' states, so its weight in the filled states and at the Fermi level can be too high.", "The f shell of La is empty in the free atom, so its count is mixed in from other states, and its weight in the filled states and at the Fermi level depends much on the projection.", "These states are calculated without spin–orbit coupling, which would split Sn 5p."], "caution": "The crystal's structure or ground state is in some doubt; see the notes after the results.", "structure": {"cell": {"a": 7.378, "b": 9.182, "c": 3.544}, "sites": [["La", "4i", 0, 0.2233, 0], ["Sn", "4h", 0.2885, 0, 0.5]], "relaxed_in": "r²SCAN", "starting_structure": "a calculated one from the Alexandria database"}, "values": {"filled_shells": {"La 5d": {"electrons_per_atom": 2.2, "centre_eV": -2.04, "lower_mark_eV": -6.3, "upper_mark_eV": -0.4}, "La 4f": {"electrons_per_atom": 0.2, "centre_eV": -1.28, "lower_mark_eV": -3.7, "upper_mark_eV": -0.2}, "Sn 5s": {"electrons_per_atom": 1.4, "centre_eV": -7.34, "lower_mark_eV": -8.6, "upper_mark_eV": -4.7}, "Sn 5p": {"electrons_per_atom": 2.7, "centre_eV": -2.2, "lower_mark_eV": -4.3, "upper_mark_eV": -0.8}}, "states_at_the_fermi_level_per_eV_per_atom": 0.53, "mean_states_per_eV_per_atom_in_ranges_from_the_fermi_level": {"−1.5 to 0 eV": 0.56, "−0.3 to 0 eV": 0.47, "0 to 0.3 eV": 0.71, "0 to 1.5 eV": 1.1}, "shares_at_the_fermi_level_percent": {"La 5d": 57, "Sn 5p": 24, "La 4f": 10, "Sn 5s": 4, "the rest": 6}, "states_at_the_fermi_level_per_eV_per_atom_of_its_element": {"La 5d": 0.6, "La 4f": 0.1, "Sn 5s": 0.043, "Sn 5p": 0.25}}, "ground_state": {"method": "r²SCAN", "program": "our DFT code", "energy_above_hull_meV_per_atom": 91, "magnetic_order": "antiferromagnetic"}, "notes_on_the_results": {"notes": ["Within 1.5 eV of the Fermi level the density of states, per eV and atom and averaged over about 0.1 eV, is highest (2.28) at the upper end of that range. Within 1.5 eV of the Fermi level it is lowest (0.33) at −1.10 eV.", "The remaining notes are on the crystal's structure and ground state.", "The crystal lies 91 meV per atom above another structure of this formula, in space group Cmcm.", "Only some starts reach its moments, and DFT often gives such a metal moments that the real one lacks, so this one's may not be real."]}, "run_times": {"this_property": ["Our DFT code, r²SCAN single point with density of states (4 atoms, 360 k-points, 2,736-point k-mesh for the density of states, spin-polarised): 77 s on 16 vCPUs (Intel Xeon)."]}}